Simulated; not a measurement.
{"formula": "Ba2SrF8", "space_group": "C2/m", "property": "phonon spectrum", "method": {"name": "harmonic phonons by finite displacements in r²SCAN", "program": "The DFT code for the forces and phonopy 4.13 for the interpolation, with our own scripts for the force constants and sums", "known_error": "In our tests of r²SCAN on magnetic insulators, mostly with a U, the highest optical frequency at Γ, without any longitudinal shift, was typically 1% from the measured one and at worst 35% (17 crystals), and the entropy, which lacks the spins' part, up to 22% too low (4)."}, "notes": ["The force constants are from frozen waves at 6 distinct wavevectors, on a superlattice that is at least 8 Å across.", "The LO–TO splitting is from Born charges and ε∞ found by perturbation theory with PBEsol, on the crystal as relaxed in PBEsol, so the longitudinal modes and the highest frequency are less sure than the rest.", "The optical frequencies at Γ are without the shift of the longitudinal modes.", "On a superlattice under 10 Å across the displacements may be off by 5% or more, since it has few of the long waves on which they rest.", "The sums over the modes are given whether or not the crystal survives to each temperature, and leave out anharmonicity, thermal expansion and the spins' part.", "An instability between the calculated wavevectors could be missed, as could a weak one to a uniform strain.", "The Debye temperature is that of a Debye spectrum with the same mean frequency, and can lie far from the usual one, which rests on the sound waves.", "The dispersion's lines are in the reciprocal axes of the conventional cell, and run from Γ up to the wave that doubles the primitive cell. A point with * is interpolated, which is least sure for the lowest branches, and can make a real mode imaginary. At ζ = 0 the longitudinal modes have their shift for that direction. On a superlattice under 10 Å across, a low mode with * can be off by half or more, as one was in our test of HfVGe.", "Wavevectors q are in the reciprocal axes of the conventional cell.", "The remaining notes are on the crystal's structure and ground state.", "Where the moments lie on non-metals, the gap in r²SCAN can be far narrower than a hybrid functional's.", "r²SCAN can choose the wrong magnetic order, or give one to a crystal that really has none."], "caution": "The crystal's structure or ground state is in some doubt; see the notes after the results.", "structure": {"cell": {"a": 13.458, "b": 4.459, "c": 6.222, "beta": 112.68}, "sites": [["Ba", "4i", 0.3196, 0, 0.3222], ["Sr", "2a", 0, 0, 0], ["F", "4i", 0.1468, 0, 0.4189], ["F", "4i", 0.159, 0, 0.9004], ["F", "4i", 0.3553, 0, 0.8248], ["F", "4i", 0.4874, 0, 0.7543]], "relaxed_in": "r²SCAN", "starting_structure": "a calculated one from the Alexandria database"}, "values": {"has_imaginary_modes": false, "highest_frequency_cm-1": 382, "optical_frequencies_at_gamma_cm-1": [79, 80, 100, 102, 106, 121, 129, 131, 138, 139, 146, 159, 181, 182, 185, 204, 213, 216, 219, 220, 235, 241, 249, 252, 283, 285, 300, 301, 375, 376], "highest_longitudinal_frequency_at_gamma_cm-1": 377, "frequencies_at_zone_boundary_cm-1": {"q = (1, 0, 0)": [42, 47, 59, 70, 81, 82, 94, 110, 111, 133, 135, 136, 141, 148, 171, 179, 181, 186, 191, 214, 216, 220, 233, 236, 248, 256, 281, 286, 288, 291, 319, 379, 379], "q = (1/2, 1/2, 1/2)": [52, 66, 77, 86, 91, 102, 109, 111, 126, 130, 136, 139, 142, 151, 154, 157, 164, 203, 204, 227, 232, 237, 238, 239, 246, 254, 254, 266, 294, 301, 307, 377, 377], "q = (1, 0, 1/2)": [54, 67, 69, 70, 73, 74, 83, 104, 124, 128, 130, 136, 145, 152, 165, 180, 180, 204, 213, 219, 224, 224, 228, 229, 242, 248, 277, 285, 287, 295, 313, 373, 382], "q = (0, 0, 1/2)": [58, 61, 67, 67, 74, 86, 93, 104, 117, 117, 132, 132, 155, 161, 169, 181, 182, 205, 213, 214, 216, 217, 227, 232, 246, 254, 283, 287, 288, 311, 317, 373, 378], "q = (1/2, 1/2, 0)": [69, 69, 81, 92, 92, 100, 106, 113, 121, 130, 130, 136, 143, 152, 155, 156, 164, 194, 195, 216, 218, 228, 230, 234, 248, 261, 262, 275, 298, 305, 324, 377, 378]}, "dispersion_cm-1": {"(ζ, 0, 0)": {"ζ = 0": [0, 0, 0, 79, 80, 100, 106, 107, 121, 130, 131, 139, 145, 146, 162, 181, 182, 185, 204, 216, 216, 220, 234, 235, 241, 252, 280, 283, 285, 301, 305, 376, 376], "ζ = 1/2*": [19, 35, 53, 66, 87, 89, 97, 103, 119, 131, 132, 138, 146, 149, 167, 180, 181, 185, 196, 216, 218, 219, 234, 235, 246, 254, 282, 286, 286, 292, 315, 378, 378], "ζ = 1": [42, 47, 59, 70, 81, 82, 94, 110, 111, 133, 135, 136, 141, 148, 171, 179, 181, 186, 191, 214, 216, 220, 233, 236, 248, 256, 281, 286, 288, 291, 319, 379, 379]}, "(0, ζ, 0)": {"ζ = 0": [0, 0, 0, 79, 80, 100, 102, 106, 121, 129, 131, 138, 146, 159, 174, 182, 185, 199, 204, 213, 219, 220, 235, 241, 249, 249, 252, 285, 300, 301, 324, 375, 376], "ζ = 1/2*": [55, 75, 84, 92, 98, 102, 105, 112, 123, 123, 131, 136, 144, 148, 155, 158, 164, 193, 196, 216, 217, 228, 229, 235, 254, 259, 263, 274, 298, 305, 324, 377, 378], "ζ = 1": [42, 47, 59, 70, 81, 82, 94, 110, 111, 133, 135, 136, 141, 148, 171, 179, 181, 186, 191, 214, 216, 220, 233, 236, 248, 256, 281, 286, 288, 291, 319, 379, 379]}, "(0, 0, ζ)": {"ζ = 0": [0, 0, 0, 79, 80, 100, 102, 106, 121, 131, 132, 139, 146, 148, 172, 181, 182, 202, 204, 216, 219, 220, 235, 237, 241, 252, 283, 285, 300, 301, 307, 375, 376], "ζ = 1/4*": [33, 38, 62, 73, 82, 83, 99, 103, 107, 129, 136, 137, 151, 155, 171, 181, 182, 198, 205, 215, 218, 226, 233, 235, 241, 252, 283, 287, 292, 307, 312, 374, 378], "ζ = 1/2": [58, 61, 67, 67, 74, 86, 93, 104, 117, 117, 132, 132, 155, 161, 169, 181, 182, 205, 213, 214, 216, 217, 227, 232, 246, 254, 283, 287, 288, 311, 317, 373, 378]}}, "density_of_states": {"bin_width_cm-1": 20, "percent_of_modes": [0, 1, 3, 7, 7, 8, 9, 9, 6, 3, 7, 10, 8, 4, 5, 5, 0, 0, 6, 0]}, "mean_frequency_cm-1": 188, "mean_frequency_by_element_cm-1": {"Ba": 103, "Sr": 124, "F": 218}, "debye_temperature_of_the_mean_frequency_K": 361, "widest_gap_cm-1": 45, "branch_groups": [{"branches": 31, "range_cm-1": [0, 328], "kinetic_energy_percent": {"F": 71, "Ba": 19}}, {"branches": 2, "range_cm-1": [373, 382], "kinetic_energy_percent": {"F": 100}}], "zero_point_energy_meV_per_atom": 35.0, "vibrational_free_energy_meV_per_atom": {"50 K": 35, "100 K": 31, "200 K": 14, "298 K": -14, "600 K": -142, "1000 K": -370}, "vibrational_entropy_J_per_K_mol_atoms": {"50 K": 3.1, "100 K": 10.2, "200 K": 22.7, "298 K": 31.5, "600 K": 48.2, "1000 K": 60.8}, "isochoric_heat_capacity_J_per_K_mol_atoms": {"50 K": 6.3, "100 K": 14.4, "200 K": 21.0, "298 K": 23.0, "600 K": 24.4, "1000 K": 24.8}, "isochoric_specific_heat_at_298_K_J_per_g_K": 0.492, "mean_on_site_force_constant_N_per_m": {"Ba": 104, "Sr": 94, "F": 60}, "rms_displacement_along_one_axis_at_298_K_Å": {"Ba": 0.097, "Sr": 0.103, "F": 0.13}, "rms_displacement_along_one_axis_at_0_K_Å": {"Ba": 0.038, "Sr": 0.044, "F": 0.07}, "rms_displacement_by_axis_at_298_K_Å": {"Ba": {"a": 0.105, "b": 0.093, "c": 0.096}, "Sr": {"a": 0.092, "b": 0.114, "c": 0.097}, "F": {"a": 0.138, "b": 0.125, "c": 0.128}}}, "ground_state": {"method": "r²SCAN", "program": "dft", "energy_above_hull_meV_per_atom": 33, "magnetic_order": "antiferromagnetic", "kind_of_order_is_decided_in_this_method": false}, "notes_on_the_results": {"notes": ["The zone's boundary is listed only where a wave doubles the cell. The softest mode there has 78% of its kinetic energy on Ba and 22% on F, and moves the atoms mostly along b. Ba moves furthest.", "The forces are those of its calculated antiferromagnetic order at 0 K.", "The remaining notes are on the crystal's structure and ground state.", "The crystal's relaxation began in space group Immm with 11 atoms in the primitive cell, and didn't keep that symmetry.", "The magnetic order is undecided, since the lowest states are too close to rank with confidence.", "The gap depends on the order: in r²SCAN and on the same k-points, another state, with a net moment of 2.0 μB per formula unit, has a gap that is 0.07 eV narrower."]}, "run_times": {"this_property": ["r²SCAN single point, 97 runs (spin-polarised): from 9 s (22 atoms, 64 k-points) to 60 s (44 atoms, 32 k-points) on 16 vCPUs, summing to 42 min.", "PBEsol single point (22 atoms, 30 k-points, spin-polarised): 17 s on 4 vCPUs (Intel Xeon).", "PBEsol single point (22 atoms, 135 k-points, spin-polarised): 30 s on 16 vCPUs (Intel Xeon).", "PBEsol relaxation (22 atoms, 54 k-points, spin-polarised, 8 steps): 14 s on 16 vCPUs (Intel Xeon).", "PBEsol single point with band energies, 2 runs (22 atoms, 135 k-points, spin-polarised): 10 s (bands at 27 k-points) and 39 s (bands at 114 k-points) on 16 vCPUs.", "PBEsol DFPT permittivity and Born charges with their ground state (22 atoms, 135 k-points, further k-points of its own for the field's response, spin-polarised): 1.9 min on 16 vCPUs (Intel Xeon).", "phonopy, phonon spectrum and thermal properties from given force constants (11 atoms): 4 s on 4 vCPUs (AMD EPYC).", "phonopy, phonon density of states from given force constants (11 atoms): 2 s on 4 vCPUs (AMD EPYC).", "phonopy, phonon dispersion from given force constants (11 atoms): 2 s on 4 vCPUs (AMD EPYC).", "Together these used 12 vCPU-hours."]}}